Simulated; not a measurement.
{"formula": "Cs2Ba2PuO6", "space_group": "C2/m", "property": "refractive index and optical absorption", "method": {"name": "r²SCAN by independent particles, moved to HSE06's gap, without excitons, local fields, phonons or spin–orbit coupling", "program": "dft", "known_error": "We have no test on magnets, and in our tests on 54 other crystals with direct gaps over 1.2 eV, it missed the refractive index measured below the gap by 3% on average."}, "notes": ["Spin–orbit coupling, which is left out, splits a partly filled f shell, and may change the gap and this spectrum markedly.", "The onsets share the error of HSE06's gap. We have no test on such magnets, and in our tests on four magnetic dioxides of actinides HSE06 missed the measured gap by 0.3 eV on average.", "Coordinates of k are in the reciprocal axes of the conventional cell.", "The remaining notes are on the crystal's structure and ground state.", "A partly filled 5f shell has several states in r²SCAN, and a calculation can end in one that is up to 0.1 eV per atom above the lowest, with another gap and another ranking of the magnetic orders.", "r²SCAN puts the filled 5f levels of plutonium too high and the empty ones too low, so the real gap may be much wider than r²SCAN's, as it was by 1.5 to 2 eV in our tests of three dioxides.", "r²SCAN can choose the wrong magnetic order, or give one to a crystal that really has none."], "caution": "Some of these results are doubtful; see the notes after them.", "values": {"refractive_index_at_long_wavelengths": 1.84, "electronic_permittivity": 3.38, "refractive_index_at_589_nm": 1.89, "refractive_index_at_589_nm_by_polarisation": {"nearly perpendicular to the ab plane": 1.83, "at 23° from a": 1.9, "at 22° from b": 1.93}, "birefringence_at_long_wavelengths": 0.078, "birefringence_at_589_nm": 0.092, "abbe_number": null, "onset_of_direct_absorption_at_1_per_μm_eV": 2.67, "onset_above_band_gap_eV": 0.0, "onset_of_direct_absorption_at_10_per_μm_eV": 4.15, "direct_absorption_at_589_nm_per_μm": 0, "efficiency_of_an_ideal_solar_cell_0.5_μm_thick_by_direct_absorption_percent": 3.7}, "structure": {"cell": {"a": 6.683, "b": 11.17, "c": 7.17, "beta": 106.17}, "sites": [["Cs", "4g", 0, 0.1679, 0], ["Ba", "4h", 0, 0.3379, 0.5], ["Pu", "2c", 0, 0, 0.5], ["O", "4i", 0.2038, 0, 0.3258], ["O", "8j", 0.1802, 0.1376, 0.6597]], "relaxed_in": "r²SCAN", "starting_structure": "a calculated one from the Alexandria database"}, "ground_state": {"method": "r²SCAN", "program": "dft", "energy_above_hull_meV_per_atom": 41, "magnetic_order": "ferromagnetic", "kind_of_order_is_decided_in_this_method": false}, "notes_on_the_results": {"notes": ["Every transition is moved up by 1.67 eV, which makes the least direct gap 2.67 eV, as in HSE06. That is also its band gap.", "The transition across r²SCAN's least direct gap, at the zone-boundary point k = (0, 1, 0), is forbidden or nearly so: its Kane energy 2|p|²/m is under 0.01 eV. No transition at that point up to 3.0 eV higher has a mean Kane energy of 1 eV.", "The polarisations' onsets lie close together: their spread, from where one reaches 1 per μm to where all do, is 0.03 eV.", "Up to 10 eV, the mean ε₂, smoothed by 0.1 eV, has 5 peaks, of which the lowest in energy and the most prominent are 1.1 at 4.5 eV, 1.5 at 5.2 eV, 3.1 at 6.3 eV and 3.9 at 7.0 eV.", "The mean index rises by 0.0579 from 656 to 486 nm, for an Abbe number of 15.3, which doesn't count, since the crystal absorbs at or near those wavelengths.", "Sunlight (AM1.5G) offers 4.3 mA/cm² above the band gap of 2.67 eV, of which a film 500 nm thick on a mirror, with no reflection at its front, absorbs 1.7. With only the radiative loss of a perfect absorber with that gap, a film's efficiency would be 3.7%. That is as uncertain as the absorption near the edge.", "The shift exceeds the gap that it corrects, so the strength of the absorption near the edge is uncertain. Where that absorption is strong, the index is uncertain too, even at long wavelengths. In a magnet one shift for all transitions is crude, and those within an ion's own shell, which colour many such crystals, are missing. Its magnetic order, with its orbitals, has less symmetry than the given structure, and so adds to any difference between polarisations. Domains, or warmth, would average that part out. With Pu, spin–orbit coupling could lower the edge by anything from almost nothing to about 1.2 eV, and no value from this spectrum is corrected for that. If p, d or f levels of Pu form a band edge, spin–orbit coupling mixes them, which can brighten a weak or forbidden transition, though not one that parity forbids. r²SCAN misplaces the f levels of Pu, so the transitions from or to them are unreliable.", "The remaining notes are on the crystal's structure and ground state.", "The ground state's moments on plutonium are the spins alone, without the orbital moments that spin–orbit coupling brings. The real moments on plutonium, and their order, may be quite different, or they may vanish.", "The magnetic order is undecided, since the lowest states are too close to rank with confidence.", "A distortion to a lower symmetry shifts atoms by up to 0.01 Å, which is averaged out in the structure that is given."]}, "run_times": {"this_property": ["HSE06 single point with band energies, 2 runs (11 atoms, 36 k-points, bands at 7 k-points, spin-polarised): 10 to 11 min each on 16 vCPUs (Intel Xeon).", "PBEsol+U single point, 2 runs (11 atoms, 18 k-points, spin-polarised): 14 to 40 s each on 4 vCPUs (Intel Xeon).", "PBEsol+U single point (11 atoms, 18 k-points, spin-polarised): 20 s on 16 vCPUs (Intel Xeon).", "PBEsol+U search for the lowest filling of the orbitals (11 atoms, 18 k-points, spin-polarised, light settings): 1.7 min on 4 vCPUs (Intel Xeon).", "r²SCAN single point with independent-particle optics, 2 runs (11 atoms, 180 k-points, spin-polarised): 57 s (1 k-point for the optics, 39 empty bands) and 13 min (70 empty bands, k·p interpolation between the k-points) on 16 vCPUs.", "Together these used 9.6 vCPU-hours."]}}